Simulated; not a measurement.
{"formula": "Cs3Ce2YS6", "space_group": "C2/m", "property": "magnetic ordering temperature, exchange couplings and magnons", "method": {"name": "r²SCAN+rVV10 fit to collinear orders' energies, with a classical Monte Carlo", "program": "The DFT code and UppASD 6.0.2", "known_error": "Our tests had too few crystals with such spins to give its error."}, "notes": ["These values belong to the calculated collinear order, which may well not be the real one, and another order would have others.", "The couplings are from the energies of collinear orders, with the relaxed crystal held. 16 runs were made, in cells of up to 24 atoms. The k-meshes have 24 to 48 points.", "The Curie–Weiss temperature is much rougher than an ordering temperature, and can have the wrong sign where couplings compete.", "With the same couplings, quantum spins S would have mean-field and Curie–Weiss temperatures (S + 1)/S times as large as these classical ones.", "The remaining notes are on the crystal's structure and ground state.", "r²SCAN leaves the 4f electron of trivalent Ce at the Fermi level, which can make an insulator a metal. A partly filled 4f shell has several states in r²SCAN, and a calculation can end in one that is up to 0.1 eV per atom above the lowest.", "Beside the open 4f shell of trivalent Ce, Eu or Yb, the gap in r²SCAN+rVV10 usually opens at the 4f levels, and was 4 to 8 times too narrow in our tests on five oxides.", "r²SCAN+rVV10 can choose the wrong magnetic order, or give one to a crystal that really has none."], "caution": "Some of these results are doubtful; see the notes after them.", "structure": {"cell": {"a": 7.261, "b": 12.575, "c": 8.383, "beta": 106.78}, "sites": [["Cs", "2a", 0, 0, 0], ["Cs", "4g", 0, 0.3317, 0], ["Ce", "4h", 0, 0.1665, 0.5], ["Y", "2d", 0, 0.5, 0.5], ["S", "4i", 0.2386, 0, 0.6867], ["S", "8j", 0.2238, 0.3381, 0.6858]], "relaxed_in": "r²SCAN+rVV10", "starting_structure": "a calculated one from the Alexandria database"}, "values": {"curie_temperature_K": null}, "ground_state": {"method": "r²SCAN+rVV10", "program": "dft", "energy_above_hull_meV_per_atom": 6, "magnetic_order": "ferromagnetic", "kind_of_order_is_decided_in_this_method": false}, "notes_on_the_results": {"notes": ["Those differ slightly, which adds to the error of any difference between the runs, and can by itself fail a check.", "Because of the f moments of Ce, none of the figures below is given as a value.", "They are fitted to E = −Σ J e·e over pairs of unit vectors, so a positive J favours parallel spins. There are 7 couplings, out to 8.4 Å, which take in those of longer bonds. Of the couplings, 2 are too small to tell from none, and taken as none. The fit has no separate term for one bond within that reach, at 8.39 Å, so its coupling is either missing or taken in by others. The fit misses the energies by 0.00 meV per spin, where those energies span 0.18 meV per spin. The spins are Ce 1.0 μB, by the orders' net moments. Spin–orbit coupling is left out, and the functional describes the f moments of Ce badly, so what follows may be far from the truth.", "The chief couplings in meV, each with the first atom's number of such neighbours: Ce–Ce +0.05 (3 at 4.19 Å), +0.02 (6 at 7.26 Å), +0.01 (2 at 8.38 Å).", "All of one atom's couplings add up to: Ce +0.29 meV.", "In the model this order is stable against every small turn, so no spiral, canting or other order lies lower.", "In a classical Monte Carlo (UppASD) it orders at 0.63 K, against 1.1 K in mean field. In one direction its order has next to no stiffness, since its layers or chains are hardly coupled or since couplings cancel, and a lone layer or chain of such spins never quite orders. So the Monte Carlo's figure is only an estimate: the temperature at which the order spreads across the finite sample that was simulated, or across one of its layers. Whether and where the real crystal orders would depend on its anisotropy and on quantum fluctuations, which are left out. The Curie–Weiss temperature is +1.1 K for these classical spins.", "Magnons, by UppASD's linear spin-wave theory without anisotropy: their band is 0.76 meV wide, and some spins twist almost freely, at least in one direction, so no stiffness is given for the long waves.", "The remaining notes are on the crystal's structure and ground state.", "The magnetic order is undecided, since the lowest states are too close to rank with confidence.", "The gap depends on the order: in r²SCAN+rVV10 and on the same k-points, another state, with opposed spins and no net moment, has a gap that is 0.09 eV wider."]}, "run_times": {"this_property": ["r²SCAN+rVV10 single point, 7 runs (spin-polarised): from 13 s to 68 s (both of those: 24 atoms, 32 k-points) on 16 vCPUs, summing to 5.0 min.", "r²SCAN+rVV10 single point, 9 runs (spin-polarised): from 33 s (12 atoms, 48 k-points) to 2.3 min (24 atoms, 32 k-points) on 16 vCPUs, summing to 12 min.", "UppASD, classical Heisenberg Monte Carlo temperature scan with the model's ground state and spin waves (2 spins and 11 couplings per cell, supercells of some thousands of spins): 32 s on 16 vCPUs (AMD EPYC).", "Together these used 4.7 vCPU-hours."]}}